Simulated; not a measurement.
{"formula": "NiPt8", "space_group": "I4/mmm", "property": "surface energy and work function", "of": {"face": "(1 0 0)", "termination": "half a plane of NiPt2, with 3 Pt at 1.37 Å beneath it as cut"}, "method": {"name": "r²SCAN on a slab", "program": "dft", "known_error": "In our r²SCAN tests on four faces of Fe and Ni, work functions were 0.25 to 1.0 eV too low, and Fe's mean surface energy matched measurement; other magnets' are untested."}, "notes": ["The slab was started in the crystal's magnetic order, and no other was tried at the face.", "The surface stress is rough: in our test on one face of a metal, it went from 0.8 to 1.9 N/m with the mesh and the thickness.", "The moments are sizes, for each element's outermost atoms, however deep those lie. Each is within a sphere whose radius is about 0.4 of its atom's shortest bond, so a change in that bond at the face changes the value by that alone.", "The cut leaves half of one plane on each side, and a face that ends in a whole plane can have very different values.", "The cut breaks 40.2 Pt–Pt (2.70 to 2.83 Å) and 18.6 Ni–Pt (2.72 to 2.74 Å) bonds per nm², for the two new faces together.", "The slab is bare and stoichiometric. A learned potential (PET-OMat) chose its cut and starting positions, from which r²SCAN relaxed it. A reconstruction may have been missed, and no other thickness was tried.", "The values leave out spin–orbit coupling.", "The remaining notes are on the crystal's structure and ground state.", "r²SCAN can give a metal moments that are too large, or that the real one lacks, and can choose the wrong order."], "caution": "The crystal's structure or ground state is in some doubt; see the notes after the results.", "structure": {"cell": {"a": 8.294, "c": 3.903}, "sites": [["Ni", "2a", 0, 0, 0], ["Pt", "8h", 0.3374, 0.3374, 0], ["Pt", "8i", 0.3289, 0, 0]], "relaxed_in": "r²SCAN", "starting_structure": "a calculated one from the Open Quantum Materials Database", "slab": {"atoms": 54, "thickness_A": 12.5, "surface_cell": {"a": 7.81, "b": 9.17, "gamma": 115.5}}}, "values": {"surface_energy_J_per_m2": 2.07, "work_function_eV": 5.21, "tensile_surface_stress_averaged_over_directions_N_per_m": 2.7, "outer_atoms_move_out_from_slab_middle_A": {"Ni": -0.34, "Pt": -0.25}, "moment_within_spheres_of_topmost_atoms_μB": {"Ni": 1.24}, "their_moment_within_spheres_in_the_crystal_μB": {"Ni": 1.27}}, "ground_state": {"method": "r²SCAN", "program": "dft", "energy_above_hull_meV_per_atom": 0, "magnetic_order": "ferromagnetic", "kind_of_order_is_decided_in_this_method": false}, "notes_on_the_results": {"notes": ["Another cut of this face gives 2.05 J/m², as the mean of its two sides.", "The remaining notes are on the crystal's structure and ground state.", "A distortion to a lower symmetry strains the crystal by up to 0.4%, which is averaged out in the structure that is given.", "Spin–orbit coupling takes the ground state's density of states at the Fermi level from 1.03 to 1.39 per eV per atom. So large a change may come from a sharp peak, and is then unreliable."]}, "run_times": {"this_property": ["The learned potential PET-OMat, first guess at the structure, which DFT may not use (18 atoms): 13 s on 4 vCPUs (Intel Xeon).", "The learned potential PET-OMat, screening and relaxations of candidate slabs, 3 runs (at most 96 atoms): from 35 s (1 face) to 1.9 min (8 faces) on 16 vCPUs (AMD EPYC), summing to 3.2 min.", "r²SCAN relaxation in a fixed cell, 4 runs (spin-polarised, cell with vacuum): from 90 s (36 atoms, 30 k-points, 4 steps) to 18 min (54 atoms, 20 k-points, 8 steps) on 16 vCPUs, summing to 30 min.", "r²SCAN single point, 7 runs (spin-polarised): from 1.7 min (18 atoms, 735 k-points) to 15 min (54 atoms, 42 k-points, cell with vacuum) on 16 vCPUs, summing to 39 min.", "Together these used 19 vCPU-hours.", "These runs were for 4 cuts of its faces together."]}}